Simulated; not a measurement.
{"property": "core-level binding energies and their shifts (XPS)", "molecule": "Y(iPr-fmd)3", "molecule_name": "tris(N,N'-diisopropylformamidinato)yttrium", "structure_from": "One conformer of a single free molecule, which r²SCAN+rVV10 in our DFT code relaxed from the learned potential OrbMol's. Some such vapours are largely dimers, and some of these compounds may never have been made.", "series": ["Core levels of compounds of Y, as free molecules, changing the ligands", "Core levels of the compounds M(iPr-fmd)3, as free molecules, changing the central atom M"], "definition": "A binding energy is the energy that takes one electron out of that atom's core shell, with the other electrons relaxed and the nuclei held, as in the main line of an X-ray photoelectron spectrum (XPS). It counts from the vacuum level. A shift is this line less the other, so that a positive one is a higher binding energy. Its initial-state part is the change in the depth of the shell's Kohn–Sham level without a hole, and its final-state part is the rest, which is negative where the hole is better screened. Satellites, multiplets and vibrations are left out.", "method": "Plane-wave PAW DFT in VASP 6.6.1, in r²SCAN, HSE06, RPBE and PBEsol, all on that one structure, with a cutoff of 450 eV, real-space projectors, Gaussian smearing of 0.05 eV and a cube 21 Å wide, with the Coulomb kernel cut off. The PAW files are Y_sv, C, N_GW and H. Each energy is the difference of two self-consistent total energies, with and without the hole (ΔSCF). The hole is spherical and has no spin, and the rest of the core is frozen. The runs have no spin. The electron leaves the molecule. With a hole the bands' fillings are held, with few or no empty bands, so VASP's warnings of too few bands and of their order are expected. The energy is minimised until a step gains under 3 meV, or for at most 40 steps (twice, if those still gain over 30), in PBEsol from the ground state's orbitals, and then in each other functional from the last one's. That aims at the state which grows out of the ground state, though where the hole pulls an empty level down, electrons can drift into it. Charges are Bader's, from critic2, and count the hole's own. They're only a rough guide to a shift, since a hole makes its atom's basin swell, and the border between two atoms of one element moves easily.", "scale": "The calculation gives only differences, so each functional is made to match one measured line of each element, which no shift depends on: Y 3d5/2 at 155.8 eV from the Fermi level in yttrium (as given by the X-Ray Data Booklet), with HSE06 made to match r²SCAN on YCp3 gas instead; C 1s at 290.84 eV in CH4 gas (as given by Wang and Chong, 2025); N 1s at 405.52 eV in NH3 gas (as given by Jana and Herbert, 2023). ", "known_errors": "Our lab check was on free molecules. r²SCAN missed 90 measured shifts between two gases or two atoms of one by 0.14 eV on average, or 7% of their mean size (HSE06 by 0.16 eV, RPBE by 0.21 eV and PBEsol by 0.17 eV), and by 0.8 at most, and had the right sign in 86 of the 86 of 0.2 eV or more. That met our own marks. It didn't cover all of this molecule's elements. A transition metal's own line in a compound is less sure: r²SCAN missed 6 measured shifts of Ti, Cr, Fe and Co between gases by 0.45 eV on average, or 18% (HSE06 by 0.30 eV). The scale of Y is set in a metallic crystal, and carries over to other materials less well. On such scales r²SCAN's binding energies of gases were off from measurements by -0.1 to +0.1 eV for Sn, -1.2 to -0.3 eV for Ti, -1.1 to -0.3 eV for Cr, +0.3 to +0.4 eV for Fe and +0.2 to +0.9 eV for Co (at most 0.3%), and no other element was tested. A distance between such a line and another element's has that error too, and shifts between like compounds should be surer. On the molecules by which we chose the PAW files, r²SCAN's shifts differed on average from those of all-electron PySCF, whose whole core relaxes, by 0.01 eV for Y (1%; 3 molecules; 0.03 eV in the final-state part alone), 0.05 eV for C (1%; 10 molecules; 0.03 eV in the final-state part alone) and 0.04 eV for N (1%; 8 molecules; 0.02 eV in the final-state part alone). A line also depends on its structure: bonds 0.02 Å shorter moved one molecule's Hf 4f by 0.22 eV.", "lines": [{"line": "Y 3d5/2", "atom": "Y1", "which_is": "Y bonded to 6 N and 3 C", "atoms_like_it_with_itself": 1, "bond_lengths_ang": {"N": [2.36, 2.36, 2.36, 2.36, 2.36, 2.36], "C": [2.73, 2.73, 2.73]}, "binding_energy_eV": {"r²SCAN": 162.21, "HSE06": 162.32, "RPBE": 162.09, "PBEsol": 162.02}, "shifts": [{"from": "free YCp3's Y bonded to 15 C", "eV": {"r²SCAN": -0.46, "HSE06": -0.35, "RPBE": -0.42, "PBEsol": -0.52}, "initial-state_part_in_r²SCAN_eV": -0.97, "final-state_part_in_r²SCAN_eV": 0.51}], "in_r²SCAN": {"bader_charge_without_and_with_the_hole_e": [2.23, 2.47]}}, {"line": "C 1s", "atom": "C2", "which_is": "C bonded to 3 H and C", "atoms_like_it_with_itself": 12, "bond_lengths_ang": {"H": [1.09, 1.09, 1.09], "C": [1.53]}, "binding_energy_eV": {"r²SCAN": 289.88, "HSE06": 289.88, "RPBE": 289.83, "PBEsol": 289.9}, "shifts": [{"from": "free CH4's C bonded to 4 H", "eV": {"r²SCAN": -0.96, "HSE06": -0.96, "RPBE": -1.01, "PBEsol": -0.94}, "initial-state_part_in_r²SCAN_eV": 0.05, "final-state_part_in_r²SCAN_eV": -1.01}], "in_r²SCAN": {"bader_charge_without_and_with_the_hole_e": [0.0, -1.07]}}, {"line": "C 1s", "atom": "C3", "which_is": "C bonded to H, N and 2 C", "atoms_like_it_with_itself": 6, "bond_lengths_ang": {"H": [1.1], "N": [1.45], "C": [1.52, 1.53]}, "binding_energy_eV": {"r²SCAN": 290.91, "HSE06": 290.95, "RPBE": 290.82, "PBEsol": 290.98}, "shifts": [{"from": "free CH4's C bonded to 4 H", "eV": {"r²SCAN": 0.07, "HSE06": 0.11, "RPBE": -0.02, "PBEsol": 0.14}, "initial-state_part_in_r²SCAN_eV": 1.36, "final-state_part_in_r²SCAN_eV": -1.29}], "in_r²SCAN": {"bader_charge_without_and_with_the_hole_e": [0.45, -0.7]}}, {"line": "N 1s", "atom": "N4", "which_is": "N bonded to 2 C and Y", "atoms_like_it_with_itself": 6, "bond_lengths_ang": {"C": [1.32, 1.45], "Y": [2.36]}, "binding_energy_eV": {"r²SCAN": 402.74, "HSE06": 402.73, "RPBE": 402.64, "PBEsol": 402.89}, "shifts": [{"from": "free NH3's N bonded to 3 H", "eV": {"r²SCAN": -2.78, "HSE06": -2.79, "RPBE": -2.88, "PBEsol": -2.63}, "initial-state_part_in_r²SCAN_eV": -0.36, "final-state_part_in_r²SCAN_eV": -2.42}], "in_r²SCAN": {"bader_charge_without_and_with_the_hole_e": [-1.42, -1.25]}}, {"line": "C 1s", "atom": "C5", "which_is": "C bonded to H, 2 N and Y", "atoms_like_it_with_itself": 3, "bond_lengths_ang": {"H": [1.11], "N": [1.32, 1.32], "Y": [2.73]}, "binding_energy_eV": {"r²SCAN": 291.43, "HSE06": 291.63, "RPBE": 291.18, "PBEsol": 291.36}, "shifts": [{"from": "free CH4's C bonded to 4 H", "eV": {"r²SCAN": 0.59, "HSE06": 0.79, "RPBE": 0.34, "PBEsol": 0.52}, "initial-state_part_in_r²SCAN_eV": 2.15, "final-state_part_in_r²SCAN_eV": -1.56}], "in_r²SCAN": {"bader_charge_without_and_with_the_hole_e": [1.24, -0.2]}}], "agreement_of_the_functionals": {"shifts_whose_sign_they_agree_on": 4, "shifts_whose_sign_they_disagree_on": 0, "other_shifts_within_0.1_eV_of_zero_in_one_or_more": 1, "their_mean_span": "0.22 eV, or 23% of the shifts' mean size"}, "structure": {"about": "In Å. The atoms with lines are numbered.", "atoms": ["Y1 0.00 0.00 0.00", "C2 -3.96 -0.10 1.41", "C3 -1.44 2.85 -1.83", "N4 -1.16 1.48 -1.42", "C5 -1.53 0.49 -2.20", "C -2.68 1.44 2.92", "C -2.79 0.02 2.39", "N -1.56 -0.36 1.74", "C -0.99 -1.52 2.04", "N 0.06 -1.93 1.36", "C 0.77 -3.12 1.79", "C 2.11 -2.73 2.40", "C 0.97 -4.06 0.60", "H -3.60 1.76 3.42", "H -1.85 1.53 3.64", "H -2.48 2.13 2.10", "H -2.98 -0.66 3.24", "H -4.90 0.21 1.88", "H -3.78 0.54 0.54", "H -4.06 -1.13 1.06", "H -1.39 -2.13 2.87", "H 0.17 -3.64 2.55", "H 2.71 -2.18 1.67", "H 2.68 -3.61 2.72", "H 1.96 -2.08 3.27", "H 1.55 -3.56 -0.17", "H 0.01 -4.35 0.17", "H 1.51 -4.96 0.90", "C -0.57 -2.77 -3.13", "C -1.70 -1.85 -2.68", "C -2.72 -2.63 -1.84", "N -1.17 -0.75 -1.91", "C -0.15 3.53 -2.28", "C -2.08 3.61 -0.67", "H -0.95 -3.61 -3.71", "H -0.04 -3.16 -2.26", "H 0.15 -2.22 -3.74", "H -2.21 -1.46 -3.57", "H -3.12 -3.48 -2.39", "H -2.24 -2.99 -0.93", "H -3.55 -1.98 -1.55", "H -2.16 0.68 -3.10", "H -2.14 2.84 -2.67", "H 0.58 3.52 -1.46", "H -0.33 4.57 -2.56", "H 0.29 3.01 -3.13", "H -3.01 3.13 -0.36", "H -1.40 3.62 0.19", "H -2.29 4.64 -0.95", "C 3.35 -1.66 -1.96", "C 3.19 -0.15 -1.81", "C 2.76 0.49 -3.13", "N 2.22 0.15 -0.78", "C 2.52 1.03 0.16", "N 1.60 1.41 1.02", "C 1.96 2.25 2.14", "C 1.96 1.44 3.43", "C 1.00 3.43 2.24", "H 4.07 -1.90 -2.74", "H 3.68 -2.10 -1.02", "H 2.39 -2.10 -2.23", "H 4.17 0.28 -1.53", "H 2.68 1.57 -3.04", "H 1.78 0.10 -3.42", "H 3.47 0.25 -3.94", "H 3.54 1.45 0.23", "H 2.98 2.64 1.98", "H 2.67 0.62 3.38", "H 0.96 1.01 3.59", "H 2.21 2.06 4.30", "H 1.26 4.08 3.08", "H -0.02 3.07 2.38", "H 1.02 4.02 1.32"]}, "run_times": ["the ground state of a molecule in VASP, in PBEsol and then RPBE and then r²SCAN and then HSE06 (73 atoms): 765 s on 16 vCPUs (AMD EPYC).", "a core hole of a molecule in VASP, in PBEsol and then RPBE and then r²SCAN and then HSE06, 5 runs (73 atoms): 804 to 1,004 s each on 16 vCPUs (AMD EPYC)."]}